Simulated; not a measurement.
{"formula": "Ca3MoO6", "space_group": "P2_1/c", "property": "dielectric response", "method": {"name": "r²SCAN perturbation theory, at 0 K", "program": "dft", "known_error": "In our tests against measurements, in r²SCAN, electronic permittivities under 5, in transition metals' compounds, were typically 10% off (4 crystals), and static ones from 20 to 40 were 16% off (20, mostly measured at room temperature)."}, "notes": ["The indices and the reflectance, at normal incidence, hold well below the gap and above the vibrations, and the polarisability is by Clausius and Mossotti's relation. A single permittivity is a mean over directions, and the single index and the reflectance follow from the mean electronic permittivity. The principal indices are listed lowest first, and the birefringence is their spread.", "Tensors have x along a and y in the plane of a and b, and a Born tensor is that of the atom at its site's listed position, with a row for each direction of the field. An element's sites are numbered in the structure's order.", "The listed frequencies are harmonic, at Γ and transverse, with each degenerate set given once. Stability away from Γ wasn't calculated.", "The remaining notes are on the crystal's structure and ground state.", "The gap in r²SCAN is typically 20 to 30% too narrow, by our tests."], "caution": "Some of these results are doubtful; see the notes after them.", "values": {"static_permittivity": 29.1, "electronic_permittivity": 4.4, "ionic_permittivity": 24.7, "refractive_index": 2.1, "principal_refractive_indices": [2.066, 2.108, 2.115], "birefringence": 0.049, "reflectance_below_the_gap": 0.125, "electronic_polarisability_Å3_per_formula_unit": 16.2, "static_permittivity_tensor": [[24.6, 0, -6.0], [0, 23.0, 0], [-6.0, 0, 39.6]], "electronic_permittivity_tensor": [[4.4, 0, 0.1], [0, 4.45, 0], [0.1, 0, 4.35]], "born_charges_e": [{"site": "Ca1", "mean": 2.98, "tensor": [[2.88, 0.35, -0.43], [-0.24, 3.15, 0.07], [0.4, 0.22, 2.91]]}, {"site": "Ca2", "mean": 2.45, "tensor": [[2.52, 0.1, 0.2], [0.22, 2.47, 0.11], [-0.08, 0.35, 2.36]]}, {"site": "Mo", "mean": 7.36, "tensor": [[7.46, 0.36, 0.29], [0.18, 7.34, -0.09], [0.12, 0.01, 7.28]]}, {"site": "O1", "mean": -2.53, "tensor": [[-3.36, 1.08, -0.4], [1.09, -2.48, 0.29], [-0.44, 0.18, -1.75]]}, {"site": "O2", "mean": -2.56, "tensor": [[-2.31, -1.07, -0.44], [-1.09, -3.5, -0.71], [-0.45, -0.72, -1.85]]}, {"site": "O3", "mean": -2.53, "tensor": [[-2.02, -0.01, 0.71], [0.08, -1.73, 0.42], [0.7, 0.43, -3.85]]}], "infrared_active_frequencies_cm-1": [85, 90, 123, 128, 134, 164, 176, 178, 192, 207, 227, 228, 246, 267, 268, 274, 287, 302, 316, 329, 350, 356, 368, 369, 421, 435, 452, 519, 526, 541, 572, 583, 613], "permittivity_that_each_adds": [0.36, 8.37, 0.5, 0.19, 0.2, 0.51, 2.11, 0.01, 2.18, 0.29, 0.02, 2.08, 0.93, 0.22, 0.01, 0.01, 0.35, 0.68, 0.03, 0.06, 1.26, 0.81, 0.44, 1.04, 0.1, 0.04, 0.0, 0.42, 0.63, 0.44, 0.05, 0.33, 0.0], "other_optical_frequencies_cm-1": [123, 140, 147, 192, 193, 212, 219, 251, 256, 262, 289, 306, 412, 422, 447, 460, 463, 480, 537, 566, 567, 654, 779, 780], "highest_polar_longitudinal_frequency_cm-1": 750}, "structure": {"cell": {"a": 5.513, "b": 5.811, "c": 9.677, "beta": 124.51}, "sites": [["Ca", "2a", 0, 0, 0], ["Ca", "4e", 0.2262, 0.0601, 0.7433], ["Mo", "2d", 0.5, 0, 0.5], ["O", "4e", 0.1657, 0.1753, 0.4492], ["O", "4e", 0.2607, 0.725, 0.4279], ["O", "4e", 0.3914, 0.054, 0.2753]], "relaxed_in": "r²SCAN", "starting_structure": "a calculated one from the Alexandria database"}, "ground_state": {"method": "r²SCAN", "program": "dft", "energy_above_hull_meV_per_atom": 8, "magnetic_order": "none"}, "notes_on_the_results": {"notes": ["The k-mesh may be coarse for the vibrations. It wasn't refined further, since a small error in their forces would change the static permittivity by under 4%.", "Of the 24.7 that the ions add to the mean permittivity, 8.37 comes from the vibration at 90 cm⁻¹ (kinetic energy 56% O, 33% Ca and 11% Mo), 2.18 from that at 192 cm⁻¹ (48% O and 47% Ca) and 2.11 from that at 176 cm⁻¹ (54% O, 34% Ca and 12% Mo). The lowest vibration that adds 0.1 or more is at 85 cm⁻¹ (42% O, 37% Mo and 21% Ca), and adds 0.36. The polar vibrations' mean frequency, weighted by what each adds and taken over inverse squares, is 133 cm⁻¹.", "The lowest optical vibration's kinetic energy is 42% O, 37% Mo and 21% Ca, and the highest one's 100% O.", "The structure's symmetry forbids piezoelectricity.", "The remaining notes are on the crystal's structure and ground state.", "The crystal lies 8 meV per atom above another structure of this formula, one from Alexandria in space group R-3."]}, "run_times": {"this_property": ["r²SCAN DFPT Γ-point phonons, permittivity and Born charges with their ground state (20 atoms, 36 k-points, further k-points of its own for the field's response): 82 s on 16 vCPUs (AMD EPYC)."]}}